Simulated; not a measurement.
{"formula": "In2AsP", "space_group": "I-42d", "property": "electric field gradients and quadrupole couplings", "method": {"name": "r²SCAN+rVV10", "program": "dft", "known_error": "In our tests on 74 crystals, 83 quadrupole couplings of various elements lay typically 10% from the measured ones, and within 25% four times in five, though small ones can be far off."}, "notes": ["The gradients are for atoms at rest. Vzz is the tensor's principal value of largest size. A coupling is the size of eQVzz/h, for the isotope's tabulated quadrupole moment Q (Stone, IAEA, INDC(NDS)-0833, 2021).", "Spin–orbit coupling is left out, which can move the gradients at and beside In. In our tests it moved some heavy elements' by next to nothing, and Bi's in Bi₂Se₃ by over half."], "caution": "Some of these results are doubtful; see the notes after them.", "values": {"sites": {"In": {"Vzz_1e21_V_per_m2": -1.44, "asymmetry": 0.95, "isotope": "115In", "quadrupole_coupling_size_MHz": 26.8, "highest_NQR_line_MHz": 4.12}, "As": {"Vzz_1e21_V_per_m2": -0.5, "asymmetry": 0.0, "Vzz_axis": "along c", "isotope": "75As", "quadrupole_coupling_size_MHz": 3.74, "highest_NQR_line_MHz": 1.87}, "P": {"Vzz_1e21_V_per_m2": 0.24, "asymmetry": 0.0}}}, "structure": {"cell": {"a": 5.984, "c": 11.958}, "sites": [["In", "8d", 0.2606, 0.25, 0.125], ["As", "4a", 0, 0, 0], ["P", "4b", 0, 0, 0.5]], "relaxed_in": "r²SCAN+rVV10", "starting_structure": "a calculated one from the Alexandria database"}, "ground_state": {"method": "r²SCAN+rVV10", "program": "dft", "energy_above_hull_meV_per_atom": 2, "magnetic_order": "none"}, "notes_on_the_results": {"notes": ["By Löwdin's projections, As's p orbital along the axis of Vzz holds 1.26 electrons, and the two across it 1.25 each on average. These counts move charge from anions to cations, so they compare only between sites with like neighbours, and to about 0.03 electron. So small an imbalance says little about the gradient.", "Where the asymmetry is near 1, Vzz's sign and axis say little.", "The remaining notes are on the crystal's structure and ground state.", "At its size, the gap in r²SCAN+rVV10 is typically 20 to 40% too narrow, by our tests, and can be under half the real one."]}, "run_times": {"this_property": ["r²SCAN+rVV10 single point with electric field gradients (8 atoms, 200 k-points): 32 s on 4 vCPUs (Intel Xeon).", "r²SCAN+rVV10 single point (8 atoms, 200 k-points): 39 s on 4 vCPUs (Intel Xeon).", "Together these used 4.7 vCPU-minutes."]}}